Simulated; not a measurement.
{"formula": "AsSe2", "space_group": "C2/m", "property": "spin–orbit splittings at the band edges", "method": {"name": "r²SCAN with spin–orbit coupling", "program": "dft", "known_error": "In our tests on 11 semiconductors with no atom heavier than tellurium, r²SCAN's split-off energies were typically 5% under the measured ones (in Carrier and Wei, arXiv:cond-mat/0403409), while its gaps are usually too narrow, and its spin splittings have had only one test against measurement (Sakano et al., arXiv:1205.3005)."}, "notes": ["The bands, and so the gap, were made self-consistent with spin–orbit coupling, with no atom moved.", "The crystal has an inversion, which with time reversal keeps every level twofold, so no band's spins are split.", "Coordinates of k are in the reciprocal axes of the conventional cell."], "caution": "The crystal's structure or ground state is in some doubt; see the notes after the results.", "structure": {"cell": {"a": 15.691, "b": 3.849, "c": 12.05, "beta": 124.97}, "sites": [["As", "4i", 0.1293, 0, 0.4377], ["As", "4i", 0.1836, 0, 0.0597], ["Se", "4i", 0.1675, 0, 0.8498], ["Se", "4i", 0.2973, 0, 0.6496], ["Se", "4i", 0.4084, 0, 0.4375], ["Se", "4i", 0.467, 0, 0.0671]], "relaxed_in": "r²SCAN+rVV10", "starting_structure": "a guess, made by putting other elements into another crystal's structure, and relaxing or resizing it with learned potentials"}, "values": {"r²SCAN_gap_without_the_coupling_eV": 0.75, "r²SCAN_gap_with_the_coupling_eV": 0.74, "valence_top_at": "near k = (1, 0.24, −0.5)", "conduction_bottom_at": "near k = (0.58, 0, −0.58)", "valence_spin_splitting_meV": 0, "valence_spin_splitting_coefficient_α_eV_Å": 0, "conduction_spin_splitting_meV": 0, "conduction_spin_splitting_coefficient_α_eV_Å": 0}, "ground_state": {"method": "r²SCAN+rVV10", "program": "dft", "energy_above_hull_meV_per_atom": 37, "magnetic_order": "none"}, "notes_on_the_results": {"notes": ["Without the coupling, neither edge is a threefold level that lies clear of the other bands, so no split-off energy is given.", "The remaining notes are on the crystal's structure and ground state.", "Another structure of this formula, one from Alexandria in space group C2, lies 22 meV per atom below the crystal.", "At its size, the gap in r²SCAN+rVV10 is typically 20 to 40% too narrow, by our tests, and can be under half the real one."]}, "run_times": {"this_property": ["r²SCAN single point, 2 runs (12 atoms): 8 s (36 k-points) and 14 s (120 k-points) on 4 vCPUs (AMD EPYC).", "r²SCAN single point with band energies, 2 runs (12 atoms, 80 k-points): 11 s (bands at 61 k-points) and 14 s (bands at 149 k-points) on 16 vCPUs (AMD EPYC).", "r²SCAN single point with band energies, 2 runs (12 atoms, 80 k-points): 11 s (bands at 15 k-points) and 13 s (bands at 30 k-points) on 4 vCPUs (AMD EPYC).", "r²SCAN+SOC single point with band energies (12 atoms, 54 k-points, with a search for the band edges over many further k-points): 22 s on 16 vCPUs (AMD EPYC).", "Together these used 16 vCPU-minutes."]}}